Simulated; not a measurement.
{"formula": "Y2Rh4AlGe3", "space_group": "P-4m2", "property": "orbital make-up of the electronic states", "method": {"name": "r²SCAN, with Löwdin's projections of the states", "program": "our DFT code", "known_error": "In our tests on 61 crystals, our DFT code and VASP agreed within 0.05 eV on a centre and 1 point on a share nine times in ten, but another choice of orbitals often changes a share by 10 to 60% of itself, and typically moves a centre by 0.1 eV, or by 0.3 for an early metal's d and 0.7 for a metal's p."}, "notes": ["Our DFT code projects the states on free atoms' orbitals, made orthogonal by Löwdin's method, and our own script averages over energy, so counts and shares are approximate.", "A shell's centre is the mean energy of the middle 80% of its filled states, over all its element's atoms, and its marks are the means around their 10% and 90% points. Its count includes its share of the bonds, so a formally empty shell has one too.", "Energies are from the Fermi level, and states are counted down to −12 eV, or −17 for Y 4d, Al 3p, Ge 4s and Ge 4p. A shell may have gaps between its marks, so its centre is a mean and needn't be a level. Weight in a distant band can pull a mark far out, and the centre too.", "Densities of states are of both spins, and are converged to about 5%, except beside narrow peaks and in dips. Those at the Fermi level are averaged over about 0.1 eV, so beside a steep edge they take in its tail.", "The rest of the states lies in shells that aren't named, such as most elements' outer s, or in no orbital, as between the atoms. Most metals' empty p shells aren't projected on, so their neighbours' counts and shares take in part of that weight.", "The d shell of Y is wide enough to take in part of the neighbours' states, so its weight in the filled states and at the Fermi level can be too high."], "values": {"filled_shells": {"Y 4d": {"electrons_per_atom": 1.9, "centre_eV": -2.64, "lower_mark_eV": -7.3, "upper_mark_eV": -0.3}, "Rh 4d": {"electrons_per_atom": 8.4, "centre_eV": -2.91, "lower_mark_eV": -4.9, "upper_mark_eV": -1.3}, "Al 3p": {"electrons_per_atom": 2.0, "centre_eV": -3.59, "lower_mark_eV": -8.7, "upper_mark_eV": -0.4}, "Ge 4s": {"electrons_per_atom": 1.3, "centre_eV": -9.5, "lower_mark_eV": -10.4, "upper_mark_eV": -5.1}, "Ge 4p": {"electrons_per_atom": 2.8, "centre_eV": -3.72, "lower_mark_eV": -5.7, "upper_mark_eV": -0.8}}, "states_at_the_fermi_level_per_eV_per_atom": 0.74, "mean_states_per_eV_per_atom_in_ranges_from_the_fermi_level": {"−1.5 to 0 eV": 0.5, "−0.3 to 0 eV": 0.59, "0 to 0.3 eV": 0.56, "0 to 1.5 eV": 0.47}, "shares_at_the_fermi_level_percent": {"Rh 4d": 32, "Y 4d": 28, "Ge 4p": 22, "Al 3p": 8, "Ge 4s": 2, "the rest": 7}, "states_at_the_fermi_level_per_eV_per_atom_of_its_element": {"Y 4d": 1.03, "Rh 4d": 0.6, "Al 3p": 0.63, "Ge 4s": 0.056, "Ge 4p": 0.54}}, "structure": {"cell": {"a": 4.128, "c": 10.256}, "sites": [["Y", "2g", 0, 0.5, 0.25], ["Rh", "1a", 0, 0, 0], ["Rh", "1b", 0.5, 0.5, 0], ["Rh", "2g", 0, 0.5, 0.6343], ["Al", "1c", 0.5, 0.5, 0.5], ["Ge", "1d", 0, 0, 0.5], ["Ge", "2g", 0, 0.5, 0.8696]], "relaxed_in": "r²SCAN", "starting_structure": "a calculated one from the Alexandria database"}, "ground_state": {"method": "r²SCAN", "program": "our DFT code", "energy_above_hull_meV_per_atom": 70, "magnetic_order": "none"}, "notes_on_the_results": {"notes": ["Within 1.5 eV of the Fermi level the density of states, per eV and atom and averaged over about 0.1 eV, is highest (0.74) at the Fermi level. Within 1.5 eV of the Fermi level it is lowest (0.33) at +1.45 eV."]}, "run_times": {"this_property": ["Our DFT code, r²SCAN single point with density of states (10 atoms, 324 k-points, 1,792-point k-mesh for the density of states): 25 s on 16 vCPUs (AMD EPYC)."]}}